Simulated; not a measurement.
{"formula": "NbPd6Au2", "space_group": "P4_2/mnm", "property": "Bader charges", "method": {"name": "r²SCAN, with Bader's analysis of the density", "program": "our DFT code", "known_error": "In our tests on over 100 crystals, our DFT code's and VASP's mean charges of an element differed by 0.01 e in the median, and by about 0.3 e at most, in perchlorates, where our DFT code's match a calculation with all the electrons."}, "notes": ["Sites are numbered by element in the order of the structure's list, and are given only where an element's atoms differ by 0.05 e or more.", "A Bader charge is not an oxidation state: in a salt it's usually smaller, and in an alloy it also counts how the atoms share the space.", "Our own script averages the atoms' charges, and gives any maximum of the density on a bond between two like atoms of a non-metal or metalloid to those atoms.", "Electrons between the atoms, as in an electride, count as an atom's unless the density has a maximum there.", "The values leave out spin–orbit coupling."], "structure": {"cell": {"a": 8.35, "c": 4.037}, "sites": [["Nb", "2a", 0, 0, 0], ["Pd", "4f", 0.3427, 0.3427, 0], ["Pd", "8i", 0.0041, 0.328, 0], ["Au", "4g", 0.3288, 0.6712, 0]], "relaxed_in": "r²SCAN", "starting_structure": "a calculated one from the Alexandria database"}, "values": {"mean_charges_e": {"Nb": 1.63, "Pd": -0.15, "Au": -0.37}, "charges_of_unlike_sites_e": {"Pd1": -0.2, "Pd2": -0.13}, "mean_basin_volumes_Å3": {"Nb": 12.4, "Pd": 15.6, "Au": 17.4}}, "ground_state": {"method": "r²SCAN", "program": "our DFT code", "energy_above_hull_meV_per_atom": 19, "magnetic_order": "none"}, "run_times": {"this_property": ["Our DFT code, r²SCAN single point with Bader charges (18 atoms, 300 k-points): 64 s on 4 vCPUs (Intel Xeon)."]}}